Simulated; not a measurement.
{"formula": "BiInS3", "space_group": "P2_1/m", "property": "point defect", "of": {"defect": "Bi vacancy"}, "method": {"name": "HSE06 supercell at one k-point, with the atoms held where r²SCAN+rVV10 left them after a search in PBEsol, and corrected for its size", "program": "VASP 6.6.1, with our DFT code for the band gap and the permittivities, and pydefect 0.10.1 for the correction", "known_error": "This sort of defect wasn't checked systematically, but donors' levels deeper than 0.1 eV were 0.3 eV from measured ones on average, and anion vacancies' 0.5 eV."}, "notes": ["Charges from +3 to −3 were calculated, in a supercell of 50 atoms whose images lie 10.2 Å apart. There, at one mean-value k-point, away from Γ, VASP relaxed 58 defect structures with PBEsol, and then, with r²SCAN+rVV10, the best at each charge that the defect held. A relaxation stops, often at its first step in the second functional, once it is predicted to gain under 4 meV more in the first or 8 meV in the second, and that gain is counted. One that runs out of steps may have up to 50 meV left. The size correction (after Kumagai and Oba) uses a static permittivity of 14 to 48 by axis.", "Only the nearest neighbours are listed, so longer bonds may be left out.", "The remaining notes are on the crystal's structure and ground state.", "Without spin–orbit coupling, the gap in r²SCAN+rVV10 of a compound of Pb, Bi or Po can be far wider than the real one, as it is in PbTe and Bi₂Te₃.", "With spin–orbit coupling a gap in r²SCAN+rVV10 is usually too narrow, so it needn't be nearer the real one than the gap without."], "caution": "Some of these results are doubtful; see the notes after them.", "values": {"host_band_gap_eV": 1.97, "stable_charges": [2, 1, -1, -3], "transition_levels": [{"charges": "+2/+1", "above_valence_band_eV": 0.2, "below_conduction_band_eV": 1.77}, {"charges": "+1/-1", "above_valence_band_eV": 1.1, "below_conduction_band_eV": 0.87}, {"charges": "-1/-3", "above_valence_band_eV": 1.17, "below_conduction_band_eV": 0.8}]}, "structure": {"cell": {"a": 6.535, "b": 3.887, "c": 9.791, "beta": 92.66}, "sites": [["Bi", "2e", 0.1092, 0.25, 0.3512], ["In", "2e", 0.7436, 0.25, 0.9946], ["S", "2e", 0.0713, 0.25, 0.851], ["S", "2e", 0.4269, 0.25, 0.1474], ["S", "2e", 0.748, 0.25, 0.4799]], "relaxed_in": "r²SCAN+rVV10", "starting_structure": "a calculated one from the Materials Project"}, "ground_state": {"method": "r²SCAN+rVV10", "program": "our DFT code", "energy_above_hull_meV_per_atom": 29, "magnetic_order": "none"}, "notes_on_the_results": {"notes": ["VASP then ran HSE06 on seven of the defect's structures and on the perfect cell, with the atoms held. Those are the states that were stable in r²SCAN or might become so, and the hybrid hasn't tested any other charge. The valence-band top is the perfect cell's highest level, moved by r²SCAN's step from its k-point to the true top, and the gap of 2.0 eV is HSE06's by our DFT code. These values leave out spin–orbit coupling, which narrows the ground state's gap by 0.50 eV.", "As the Fermi level rises through the gap, the defect's charge goes from +2 to +1, then −1, then −3. (+2/+1) lies 0.20 eV above the valence-band top and 1.77 eV below the conduction-band bottom. (+1/−1) lies 1.10 eV above the valence-band top and 0.87 eV below the conduction-band bottom. It takes more than one electron at once (negative U), and there the charge 0 lies 0.79 eV higher. (−1/−3) lies 1.17 eV above the valence-band top and 0.80 eV below the conduction-band bottom. It takes more than one electron at once (negative U), and there the charge −2 lies 0.78 eV higher.", "Counting from the valence-band top, the study from r²SCAN+rVV10's energies, in the same gap, has (+2/+1) at 0.22 eV; (+1/−1) at 1.02 eV; (−1/−3) at 1.08 eV.", "At a charge of −3, its 6 nearest S (at first 2.69 to 2.98 Å away) move about 0.05 Å outwards. At a charge of −1, one S atom nearby moves 1.0 Å towards the site, and then has 1 S at 2.08 Å, while one other S atom moves 1.0 Å towards the site. At a charge of +1, one S atom nearby moves 2.4 Å, into the empty site, and then has 2 S at 2.09 Å. At a charge of +2, with one unpaired electron and 78% of the atoms' spin on three S, one S atom nearby moves 2.7 Å, into the empty site, and then has 2 S at 2.01 Å.", "At a charge of −1 or above, the vacancy's holes can bond the anions around it in many ways. So further starting structures brought those anions together, or moved one towards the empty site. The most promising new structures, if any, were also relaxed in r²SCAN+rVV10, and count where it finds them clearly lower. A still lower one isn't ruled out. That near the valence-band top, and at so high a charge, (+2/+1) may not lie in the gap at all, given the error of the correction for the cell's size.", "The remaining notes are on the crystal's structure and ground state.", "The crystal lies 29 meV per atom above another structure of this formula, one built by analogy with a form of InSbS₃, in space group Pnma."]}, "run_times": {"this_property": ["Our DFT code, r²SCAN single point, 2 runs (10 atoms): 7 s (36 k-points) and 39 s (150 k-points) on 4 vCPUs.", "Our DFT code, r²SCAN single point with band energies (10 atoms, 36 k-points, bands at 102 k-points): 7 s on 16 vCPUs (Intel Xeon).", "Our DFT code, r²SCAN single point with band energies, 4 runs (10 atoms): from 8 s (72 k-points, bands at 4 k-points) to 15 s (36 k-points, bands at 46 k-points) on 4 vCPUs (Intel Xeon), summing to 48 s.", "Our DFT code, HSE06 single point with band energies (10 atoms, 36 k-points, bands at 5 k-points): 73 s on 16 vCPUs (AMD EPYC).", "Our DFT code, r²SCAN DFPT Γ-point phonons, permittivity and Born charges with their ground state (10 atoms, 60 k-points, further k-points of its own for the field's response): 84 s on 4 vCPUs (AMD EPYC 9R45).", "pydefect, finite-size charge corrections, 70 runs: 2 to 5 s each on 4 vCPUs, summing to 2.9 min.", "Its runs, timed or not, include those on the perfect crystal, and the semilocal search for the defect's structures."]}}